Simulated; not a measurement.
{"formula": "V6RuGa", "space_group": "Pm-3", "property": "Mössbauer parameters", "of": {"nucleus": "99Ru"}, "method": {"name": "r²SCAN", "program": "dft", "known_error": "In our tests its isomer shifts missed 11 measured ones by 0.06 mm/s on average, of a range of 1.9."}, "notes": ["The parameters are for atoms at rest. Velocities are for the γ ray of 89.4 keV.", "The isomer shift is against Ru metal, from the density at the nucleus by a straight line that is fitted to the measured shifts of 11 sites. Four of those are complex ions, which we calculated in salts of our own choice."], "structure": {"cell": {"a": 4.742}, "sites": [["V", "6f", 0.2462, 0, 0.5], ["Ru", "1a", 0, 0, 0], ["Ga", "1b", 0.5, 0.5, 0.5]], "relaxed_in": "r²SCAN", "starting_structure": "a calculated one, made by putting other elements into a structure from the Materials Project or the Crystallography Open Database and relaxing it with the learned potential PET-OMat"}, "values": {"sites": {"Ru": {"isomer_shift_mm_per_s": 0.39, "quadrupole_coupling_mm_per_s": 0}}}, "ground_state": {"method": "r²SCAN", "program": "dft", "energy_above_hull_meV_per_atom": 26, "magnetic_order": "none"}, "notes_on_the_results": {"notes": ["By Löwdin's projections, Ru's d orbitals hold 7.33 electrons. These counts move charge from anions to cations, so they compare only between sites with like neighbours, and to about 0.03 electron."]}, "run_times": {"this_property": ["r²SCAN single point with electric field gradients (8 atoms, 3,456 k-points): 10 s on 16 vCPUs (AMD EPYC).", "r²SCAN single point with electric field gradients (8 atoms, 2,000 k-points): 21 s on 4 vCPUs (AMD EPYC).", "r²SCAN single point (8 atoms, 864 k-points): 16 s on 4 vCPUs (AMD EPYC).", "Together these used 5.1 vCPU-minutes."]}}